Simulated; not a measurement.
{"material": "amorphous SiO₂/largely crystalline HfO₂ with an oxide layer of Hg, at 3.6×10¹⁴ cations/cm²", "family": "thinner and thicker dipole layers between amorphous silica and largely crystalline hafnia", "design": {"dopant": "Hg", "codopant": null, "share": 50, "cations": 4}, "added_cations_1e14_per_cm2": {"Hg": 3.63}, "method": "Learned potentials made this structure. NEP89 quenched the two films, and PET-MAD relaxed them, and then, with every mass set to 25 u, melted the middle of the stack at 5000 K, held it at 3200 K for 4.5 ps, cooled it to 1400 K in 9 ps and then to 100 K, and relaxed it. r²SCAN at 500 eV (PAW, Γ point, dipole correction) then relaxed it for up to 12 steps, towards 0.12 eV/Å. Atoms tagged 0 stayed where the potentials put them, and those tagged 2 moved as one body. The undoped stacks' and crystalline oxides' values were calculated beforehand in the DFT code, with the same PAW files. A threshold shift is the vacuum step of a blank, which is the same stack with a layer of HfO₂, less this stack's. The blank's layer has as many cations as this one. What HSE06 adds to the blank is taken from a blank with eight. No cell was tested for whether bonds still join the silica to the hafnia.", "check_against_measurements": "At this dose the method failed its check. With La, Al and Y, mean shifts from the blank were 0.165 V off, where predicting no shift gives 0.166, though the three came out in the measured order. From the stack with no layer, which wasn't the check's zero, they were 0.05 V off. The measured values were interpolated or scaled from other doses, and the other elements and quantities are unchecked at this one. No measured shift was compared for Hg.", "limits": "There is no silicon channel, gate metal or fixed charge, and the layer was put at the interface by hand. The potentials have no explicit long-range electrostatics. PET-MAD's energies favour large dipoles more than r²SCAN's do, so it probably exaggerates differences between layers. The slab's free faces can set its gap. The melt's height is fixed by an assumed volume for each oxide, which the added thickness mostly repeats.", "note": "This is one small glass. Its step scatters from glass to glass by 0.6 to 1.2 V, depending on the layer, so only the mean of many is a prediction. A state's shares are as the DFT code divides it among the atoms, and another division would give other shares.", "zero_of_the_shifts": "The blank only adds HfO₂ to HfO₂, which should shift nothing, yet its vacuum step lies 0.21 ± 0.05 V from that of the stack with no layer, for an unknown cause. So the zero of these shifts is unsure by about that much, and those from the blank were mostly more negative than the measured ones.", "threshold_shift_of_all_cells_V": {"mean": -0.625, "standard_error": 0.087, "cells": 96, "mean_from_the_stack_with_no_layer": -0.365}, "r2SCAN": {"vacuum_step_hafnia_less_silica_eV": -0.726, "slab_gap_eV": 1.576, "highest_filled_state_shares": {"O": 0.89, "Si": 0.0, "Hf": 0.04, "Hg": 0.07}, "lowest_empty_state_shares": {"O": 0.48, "Si": 0.01, "Hf": 0.05, "Hg": 0.46}, "threshold_shift_V": -0.524, "largest_force_left_eV_per_angstrom": 0.475, "dopants": {"Hg": {"effective_coordination_number": 3.1, "oxygen_bond_angstrom": 2.157, "share_of_its_oxygens_on_Si": 0.55, "share_of_its_oxygens_on_Hf": 0.64}}, "Si_O_Si_bridges": 44, "oxygens_on_one_Si": 8, "O_O_bonds": 0}, "structure_from_the_learned_potentials": {"cell_angstrom": [10.5, 10.5, 28.0], "elements": "O O Si O O O O O O Si Si Si Si O O Si O Si O O O Si Si O O Si O O Si O O O O Si O Si Si O O Si O O O O O O O O Si O O O Si O O O O Si Si Si Si O Si Si O O O O O Si O O Hf O O Hf O Hf Hf O O O Hf Hf O O Hf O Hf O Hf O O O Hf O Hf O O O O O Hf O O O O O O O O O O O O O O O O Hf O O Hf Hf O O O Hf O O Hf Hf O O O Hf O O Hf Hf O Hf Hf Hf O O Hg O Hg Hg Hg O", "tags": "11001001010010001110111011101010100111100110100101100101011000010011101021212121212121112222221211111221222211121111211111121122221122221221212211111111", "positions_angstrom": [[9.833, 1.679, 12.608], [4.351, 8.788, 9.911], [0.344, 5.976, 6.3], [9.718, 9.804, 5.488], [4.222, 4.423, 10.595], [4.152, 6.838, 7.986], [7.251, 0.693, 5.372], [8.665, 3.696, 16.598], [0.529, 8.757, 7.607], [6.996, 9.869, 11.447], [0.458, 9.596, 8.979], [3.5, 6.407, 6.559], [4.685, 4.262, 14.685], [6.832, 5.11, 6.85], [0.654, 3.058, 8.031], [5.507, 4.121, 6.718], [6.961, 10.263, 9.877], [9.415, 8.145, 11.13], [7.743, 5.492, 9.198], [6.113, 8.684, 7.992], [2.952, 2.396, 9.12], [4.399, 3.108, 9.585], [8.0, 5.378, 10.783], [4.323, 5.068, 6.103], [0.292, 8.256, 11.999], [1.562, 9.182, 11.595], [4.563, 5.04, 13.244], [5.189, 3.599, 8.226], [1.336, 2.069, 9.097], [5.562, 2.706, 5.846], [5.905, 3.196, 14.303], [8.28, 10.356, 7.576], [8.131, 1.804, 14.533], [6.818, 10.139, 8.259], [4.544, 0.043, 5.456], [0.847, 1.69, 12.103], [1.704, 3.505, 14.392], [5.565, 9.365, 12.044], [9.646, 9.035, 9.778], [5.759, 1.071, 6.009], [3.595, 9.379, 7.607], [8.056, 8.702, 11.763], [6.549, 5.462, 11.5], [9.48, 6.137, 7.229], [1.844, 2.504, 13.056], [8.721, 3.647, 7.58], [3.735, 7.748, 5.597], [1.676, 9.193, 9.974], [0.486, 8.895, 5.973], [0.851, 2.325, 10.613], [8.694, 4.063, 11.376], [1.92, 6.02, 6.777], [4.563, 8.34, 8.411], [7.487, 0.593, 12.384], [1.916, 9.595, 5.528], [5.268, 2.052, 10.46], [0.292, 7.362, 5.403], [4.361, 8.451, 11.472], [4.939, 5.389, 11.713], [8.717, 0.44, 6.104], [3.476, 9.358, 5.978], [0.119, 4.393, 5.821], [10.071, 3.192, 6.815], [8.753, 0.818, 13.47], [9.642, 1.796, 6.103], [0.574, 0.648, 8.603], [2.978, 8.78, 12.229], [1.35, 0.177, 12.094], [1.201, 4.94, 13.817], [8.234, 5.179, 7.717], [10.256, 8.779, 18.023], [5.866, 0.78, 7.606], [6.621, 5.938, 21.101], [9.102, 6.571, 11.018], [4.872, 7.051, 20.81], [4.914, 4.884, 18.183], [6.619, 4.565, 22.573], [4.885, 1.463, 18.135], [1.373, 3.274, 22.201], [8.088, 9.067, 16.593], [3.123, 4.565, 22.572], [4.875, 6.974, 17.642], [8.372, 8.524, 22.197], [7.097, 2.558, 16.078], [1.374, 9.779, 20.614], [0.618, 7.556, 15.861], [10.143, 2.164, 16.991], [6.57, 0.674, 19.036], [3.12, 5.938, 21.098], [3.121, 9.815, 22.573], [10.122, 0.691, 21.097], [10.122, 4.567, 22.574], [3.122, 2.124, 22.628], [6.622, 7.374, 22.626], [1.319, 10.337, 18.356], [1.373, 4.529, 20.617], [8.594, 4.872, 18.294], [0.647, 2.809, 15.365], [3.23, 3.59, 14.951], [6.216, 3.16, 17.892], [6.118, 8.014, 15.066], [8.37, 4.529, 20.618], [8.372, 3.274, 22.2], [10.162, 3.46, 18.576], [10.122, 2.126, 22.625], [3.121, 7.374, 22.623], [4.872, 1.802, 20.81], [10.122, 7.377, 22.625], [4.447, 6.877, 11.513], [1.458, 5.142, 17.161], [10.127, 6.067, 18.982], [8.37, 9.779, 20.613], [8.302, 6.254, 16.892], [9.385, 9.975, 14.071], [3.19, 0.509, 19.083], [4.632, 9.968, 17.437], [8.371, 7.053, 20.809], [3.706, 3.187, 18.298], [5.214, 4.909, 16.057], [8.198, 10.027, 18.415], [2.418, 8.446, 18.285], [10.02, 0.59, 19.008], [9.947, 9.098, 15.837], [6.621, 0.688, 21.1], [5.406, 1.395, 16.166], [1.491, 1.923, 17.856], [10.121, 9.817, 22.566], [1.373, 8.524, 22.197], [4.871, 9.776, 20.616], [1.373, 1.806, 20.81], [6.769, 7.438, 16.856], [1.752, 3.87, 18.58], [4.873, 4.527, 20.615], [6.622, 2.124, 22.626], [6.622, 9.815, 22.572], [4.872, 8.522, 22.199], [8.317, 1.136, 17.083], [8.371, 1.805, 20.809], [3.121, 0.688, 21.101], [1.009, 7.03, 17.728], [1.371, 7.054, 20.808], [4.495, 8.608, 18.724], [10.121, 5.939, 21.101], [4.873, 3.273, 22.199], [3.117, 5.612, 19.064], [6.672, 8.551, 18.613], [5.579, 9.949, 15.283], [6.698, 5.582, 18.964], [10.137, 4.583, 12.672], [5.806, 2.484, 12.371], [2.819, 0.226, 14.837], [0.555, 0.141, 16.412]]}, "structure_after_r2SCAN": {"cell_angstrom": [10.5, 10.5, 28.0], "elements": "O O Si O O O O O O Si Si Si Si O O Si O Si O O O Si Si O O Si O O Si O O O O Si O Si Si O O Si O O O O O O O O Si O O O Si O O O O Si Si Si Si O Si Si O O O O O Si O O Hf O O Hf O Hf Hf O O O Hf Hf O O Hf O Hf O Hf O O O Hf O Hf O O O O O Hf O O O O O O O O O O O O O O O O Hf O O Hf Hf O O O Hf O O Hf Hf O O O Hf O O Hf Hf O Hf Hf Hf O O Hg O Hg Hg Hg O", "tags": "11001001010010001110111011101010100111100110100101100101011000010011101021212121212121112222221211111221222211121111211111121122221122221221212211111111", "positions_angstrom": [[9.898, 1.591, 12.558], [4.32, 8.822, 9.898], [0.344, 5.976, 6.3], [9.718, 9.804, 5.488], [4.215, 4.42, 10.572], [4.152, 6.838, 7.986], [7.251, 0.693, 5.372], [8.55, 3.618, 16.551], [0.529, 8.757, 7.607], [6.973, 9.921, 11.44], [0.458, 9.596, 8.979], [3.5, 6.407, 6.559], [4.619, 4.369, 14.615], [6.832, 5.11, 6.85], [0.654, 3.058, 8.031], [5.507, 4.121, 6.718], [6.954, 10.286, 9.87], [9.382, 8.174, 11.138], [7.71, 5.563, 9.177], [6.113, 8.684, 7.992], [2.965, 2.391, 9.054], [4.386, 3.097, 9.559], [8.032, 5.338, 10.736], [4.323, 5.068, 6.103], [0.255, 8.32, 12.018], [1.594, 9.163, 11.62], [4.461, 5.125, 13.179], [5.189, 3.599, 8.226], [1.354, 2.055, 9.07], [5.562, 2.706, 5.846], [5.831, 3.287, 14.258], [8.28, 10.356, 7.576], [8.135, 1.925, 14.43], [6.818, 10.139, 8.259], [4.544, 0.043, 5.456], [0.928, 1.636, 12.102], [1.62, 3.556, 14.353], [5.525, 9.462, 12.043], [9.639, 9.023, 9.768], [5.759, 1.071, 6.009], [3.595, 9.379, 7.607], [8.028, 8.755, 11.764], [6.626, 5.152, 11.562], [9.48, 6.137, 7.229], [1.842, 2.574, 13.036], [8.721, 3.647, 7.58], [3.735, 7.748, 5.597], [1.662, 9.223, 10.0], [0.486, 8.895, 5.973], [0.945, 2.253, 10.615], [8.906, 4.024, 11.074], [1.92, 6.02, 6.777], [4.563, 8.34, 8.411], [7.475, 0.66, 12.352], [1.916, 9.595, 5.528], [5.224, 2.027, 10.45], [0.292, 7.362, 5.403], [4.418, 8.434, 11.442], [5.004, 5.356, 11.66], [8.717, 0.44, 6.104], [3.476, 9.358, 5.978], [0.119, 4.393, 5.821], [10.071, 3.192, 6.815], [8.742, 0.857, 13.429], [9.642, 1.796, 6.103], [0.574, 0.648, 8.603], [2.983, 8.56, 12.168], [1.549, 0.159, 12.196], [1.045, 4.975, 13.884], [8.234, 5.179, 7.717], [10.171, 8.8, 17.964], [5.866, 0.78, 7.606], [6.475, 6.006, 20.989], [9.032, 6.602, 11.072], [4.726, 7.12, 20.698], [4.759, 4.97, 18.103], [6.474, 4.633, 22.461], [4.787, 1.51, 18.109], [1.228, 3.343, 22.089], [8.044, 8.944, 16.531], [2.977, 4.634, 22.46], [4.704, 7.036, 17.573], [8.227, 8.593, 22.085], [6.988, 2.535, 15.962], [1.229, 9.848, 20.502], [0.572, 7.513, 15.839], [9.952, 2.124, 17.014], [6.447, 0.695, 18.911], [2.975, 6.006, 20.986], [2.976, 9.883, 22.461], [9.976, 0.76, 20.985], [9.976, 4.636, 22.462], [2.977, 2.193, 22.515], [6.477, 7.442, 22.514], [1.206, 10.265, 18.344], [1.228, 4.597, 20.505], [8.457, 4.879, 18.211], [0.706, 2.68, 15.357], [3.168, 3.648, 14.918], [6.065, 3.176, 17.728], [6.002, 8.025, 14.977], [8.225, 4.598, 20.506], [8.227, 3.342, 22.088], [10.036, 3.433, 18.528], [9.976, 2.194, 22.513], [2.976, 7.442, 22.511], [4.726, 1.871, 20.698], [9.976, 7.445, 22.513], [4.814, 6.902, 11.377], [1.274, 5.057, 17.038], [9.999, 6.078, 18.857], [8.225, 9.847, 20.501], [8.141, 6.17, 16.762], [9.297, 10.012, 14.098], [3.076, 0.538, 18.989], [4.41, 10.062, 17.267], [8.226, 7.122, 20.697], [3.57, 3.234, 18.172], [5.096, 5.062, 15.978], [8.073, 9.972, 18.311], [2.317, 8.456, 18.258], [9.884, 0.661, 18.834], [9.92, 9.055, 15.798], [6.476, 0.757, 20.988], [5.133, 1.444, 15.966], [1.399, 1.923, 17.765], [9.976, 9.886, 22.454], [1.228, 8.593, 22.085], [4.726, 9.844, 20.504], [1.228, 1.874, 20.698], [6.63, 7.389, 16.758], [1.614, 3.896, 18.527], [4.727, 4.595, 20.503], [6.477, 2.192, 22.514], [6.477, 9.884, 22.46], [4.727, 8.59, 22.087], [8.156, 1.054, 16.925], [8.226, 1.873, 20.697], [2.976, 0.757, 20.989], [0.976, 6.956, 17.69], [1.226, 7.122, 20.696], [4.374, 8.704, 18.624], [9.975, 6.008, 20.989], [4.727, 3.342, 22.087], [2.895, 5.682, 18.907], [6.512, 8.593, 18.475], [5.625, 9.979, 15.231], [6.554, 5.628, 18.83], [10.181, 4.56, 12.504], [5.72, 2.502, 12.349], [2.696, 1.287, 15.958], [0.642, 0.072, 16.324]]}, "run_times": ["melt and quench of 2 cells with the learned potential PET-MAD, 64 runs (152 atoms): 1,968 to 5,319 s each on 4 vCPUs (AMD EPYC, Intel Xeon).", "r²SCAN relaxation, 122 runs (152 atoms): 125 to 1,780 s each on 16 vCPUs (AMD EPYC, Intel Xeon).", "HSE06 single point, 4 runs (152 atoms): 335 to 426 s each on 16 vCPUs (AMD EPYC)."]}